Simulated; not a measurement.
{"formula": "K4Pb3O8", "space_group": "R-3m", "property": "effective masses", "method": {"name": "r²SCAN without spin–orbit coupling or phonons, as the bare bands' conductivity masses, averaged over each edge's carriers at 300 K", "program": "The DFT code and BoltzTraP2 26.3.1"}, "notes": ["A carrier's mass is the harmonic mean over directions.", "The distance to the next band is the least at one k-point, among the states within 0.1 eV of the edge.", "Coordinates of k are in the reciprocal axes of the conventional cell."], "caution": "Some of these results are doubtful; see the notes after them.", "structure": {"cell": {"a": 6.838, "c": 19.762}, "sites": [["K", "3a", 0, 0, 0], ["K", "3b", 0, 0, 0.5], ["K", "6c", 0, 0, 0.3549], ["Pb", "9d", 0.5, 0, 0.5], ["O", "6c", 0, 0, 0.2262], ["O", "18h", 0.1468, 0.8532, 0.107]], "relaxed_in": "r²SCAN", "starting_structure": "a calculated one from the Alexandria database"}, "values": {"electron_mass_mₑ": 0.41, "electron_masses_by_direction_mₑ": {"in the ab plane": 0.36, "along c": 0.58}, "electron_density_of_states_mass_mₑ": 0.41, "effective_density_of_conduction_states_at_300_K_per_cm3": 6.6e+18, "conduction_bottom_at": "Γ", "distance_to_the_next_conduction_band_eV": 2.18, "hole_mass_mₑ": 5.4, "hole_masses_by_direction_mₑ": {"in the ab plane": 4.2, "along c": 13}, "hole_density_of_states_mass_mₑ": 13, "effective_density_of_valence_states_at_300_K_per_cm3": 1.2e+21, "valence_top_at": "near k = (0.22, 0.39, 1)", "distance_to_the_next_valence_band_eV": 0.03}, "ground_state": {"method": "r²SCAN", "program": "dft", "energy_above_hull_meV_per_atom": 77, "magnetic_order": "none"}, "notes_on_the_results": {"notes": ["HSE06 puts the valence top at Γ, so the holes' masses may differ from these.", "The gap of these bands, 1.07 eV, is well under HSE06's with spin–orbit coupling, 1.94, so their edges may be other states than the real ones, or have other shapes.", "The remaining notes are on the crystal's structure and ground state.", "At its size, the gap in r²SCAN is typically 20 to 40% too narrow, by our tests, and can be under half the real one."], "on_the_method": {"known_error": "We have no test on bands as narrow as its holes', whose masses depend strongly on the functional, and whose real carriers often hop as small polarons."}}, "run_times": {"this_property": ["r²SCAN single point with band energies, 3 runs (15 atoms, 50 k-points): from 11 s (bands at 1 k-point) to 20 s (bands at 32 k-points) on 4 vCPUs (Intel Xeon), summing to 43 s.", "r²SCAN single point with band energies, 4 runs (15 atoms, 50 k-points): from 13 s (bands at 195 k-points) to 18 s (bands at 320 k-points) on 16 vCPUs (Intel Xeon), summing to 63 s.", "BoltzTraP2, band interpolation and Boltzmann transport (15 atoms, 7 bands, 259 irreducible k-points): 12 s on 4 vCPUs (Intel Xeon).", "Together these used 20 vCPU-minutes."]}}